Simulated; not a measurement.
{"formula": "In2O3", "space_group": "Ia-3", "property": "point defect", "of": {"defect": "La on In's site", "site": ["In", "24d", 0.2839, 0, 0.25]}, "method": {"name": "r²SCAN supercell at one k-point, searched from several starting structures in PBEsol, corrected for its size, and set against HSE06's band edges, with the energies of the states that are stable or nearly so from a larger supercell of 160 atoms", "program": "VASP 6.6.1, with our DFT code for the band edges and the permittivity, and pydefect 0.10.1 for the correction", "known_error": "This sort of defect wasn't checked systematically, but donors' levels deeper than 0.1 eV were 0.4 eV from measured ones on average, and anion vacancies' 0.6 eV, and localised holes were up to 0.8 eV too deep; formation energies were 0.5 eV off for Schottky and Frenkel pairs, nearly all in halides, and a like calculation of neutral oxygen vacancies was 0.8 eV off; those tests had no larger supercell."}, "notes": ["Where La has a partly filled d or f shell, its levels are less sure, since r²SCAN misplaces such a shell.", "O₂ is taken as no richer than at 1000 K and 1 bar, and all else is at 0 K.", "An electron that might trap itself beside it wasn't sought. Only the nearest neighbours are listed, so longer bonds may be left out. An element's sites are numbered in the order in which the structure lists them. HSE06 often makes so wide a gap too narrow, by a few tenths of an eV or, in the widest, by over 2 eV, so levels may lie further from one edge or both than is given, and one just inside the true gap may be missed. The edges' error also passes into the formation energies of charged states, and of those with a shallow or localised carrier.", "The remaining notes are on the crystal's structure and ground state.", "The gap of an oxide of Zn, Cd, In or tetravalent Sn in r²SCAN is often half the real one."], "structure": {"cell": {"a": 10.158}, "sites": [["In", "8a", 0, 0, 0], ["In", "24d", 0.2839, 0, 0.25], ["O", "48e", 0.0954, 0.1402, 0.6321]], "relaxed_in": "r²SCAN", "starting_structure": "a measured one from the Crystallography Open Database"}, "values": {"host_band_gap_eV": 2.6, "stable_charges": [1, 0], "transition_levels": [{"charges": "+1/0", "above_valence_band_eV": 0.51, "below_conduction_band_eV": 2.09, "kind": "hole localised at the defect"}], "formation_energy_with_fermi_level_at_valence_band_top_eV": {"+2": 0.57, "+1": 0.56, "0": 1.07}, "formation_energy_with_fermi_level_in_mid_gap_eV": 1.07, "growth_for_these_energies": {"favours_the_defect": "most", "chemical_potentials_from_elements_at_0_K_eV": {"La": -4.76, "In": -0.03}, "in_equilibrium_with": ["solid LaInO₃ from the Materials Project"]}, "unpaired_electrons": {"+1": 1, "0": 0}, "capture_of_a_carrier": {"charge_before": 1, "captures": "electron", "zero_phonon_line_eV": 2.09, "relaxation_energy_eV": 0.74, "mean_phonon_energy_meV": 48, "huang_rhys_factor": 15.4, "classical_barrier_to_nonradiative_capture_eV": 0.61, "emission_peak_if_radiative_eV": 1.35, "emission_width_at_300_K_eV": 0.52}}, "ground_state": {"method": "r²SCAN", "program": "our DFT code", "energy_above_hull_meV_per_atom": 0, "magnetic_order": "none"}, "notes_on_the_results": {"notes": ["Charges from +4 to −2 were calculated, in a supercell of 80 atoms whose images lie 10.2 Å apart. There, at one mean-value k-point, away from Γ, VASP relaxed 57 defect structures with PBEsol, and then, with r²SCAN, the best at each charge that the defect held. A relaxation stops, often at its first step in the second functional, once it is predicted to gain under 4 meV more in the first or 8 meV in the second, and that gain is counted. One that runs out of steps may have up to 50 meV left. The size correction (after Kumagai and Oba) uses a static permittivity of 10.5. Each of two sites of In had its own search through the charges. The numbers here are for the site In2, on which the defect costs least in r²SCAN, to within 0.1 eV, in mid-gap.", "Aligned by the mean electrostatic potential, HSE06's valence-band top lies 0.72 eV below r²SCAN's, and its conduction-band bottom 0.21 eV above r²SCAN's, whose gap is 1.66 eV with the supercell's settings. Unless it is said below, a deep level stays put while those edges move, so its depth changes by that edge's shift.", "With r²SCAN, VASP also relaxed the states that are stable or nearly so in a larger supercell, of 160 atoms whose images lie 14.4 Å apart, and corrected them likewise. That changed their energies by +0.01 eV at +2, +0.04 eV at +1 with the hole trapped, 0.00 eV at +1 with the hole trapped in another way and 0.00 eV at 0. The results include those changes, while the structures, the relaxation that follows a capture and any other state's energy are the first cell's. Counting from the valence-band top, the first cell alone gave (+1/0) at 0.52 eV.", "At the level (+1/0) the hole is localised on a pair of O that were 2.84 Å apart. Its energy is taken from the orbital that it empties, in the distorted cell with that orbital filled, since r²SCAN would spread it out, and moves with the valence-band top from r²SCAN to HSE06.", "At a charge of 0, it has 6 O at 2.30 to 2.44 Å, where In had 6 O at 2.14 to 2.23 Å. At a charge of +1 the defect has the localised hole. It is shared by two O, which close from 2.84 to 2.61 Å and hold 50% and 23% of its orbital.", "At a charge of +2 it or the atoms near it can rearrange, but the best such structure that was found misses being stable by 0.01 eV where it comes nearest: it has 6 O at 2.32 to 2.36 Å, where In had 6 O at 2.14 to 2.23 Å, and 2 O atoms have moved 0.9 Å off their sites, and two O have formed a bond of 1.51 Å.", "At a charge of +1 the defect can capture an electron from the conduction-band bottom, which frees 2.09 eV. The atoms then move, by 2.4 amu^½ Å in mass-weighted distance, and give 0.74 eV to phonons, so the emission peaks at 1.35 eV. Of that relaxation, 0.23 eV is the correction for the cell's size, mostly for the ions' polarisation beyond it. The motion and its forces are only those within the cell. By the forces that set off that motion, the phonons' mean energy is 48 meV, and so the Huang–Rhys factor is 15. That makes the band 0.44 eV wide at half its height in the cold, and 0.52 eV at 300 K. The two states' parabolas cross 0.61 eV up, which is the classical barrier to capture without light. Any error in HSE06's gap passes into these energies. Stiff modes rule the phonons' mean energy, so the Huang–Rhys factor is a lower bound. In our tests in GaN, this method's emission peaks were 0.15 to 0.9 eV too low.", "The levels on the other site are only for information, and are from r²SCAN's energies in the first supercell, counted from HSE06's valence-band top. On In1 it costs 0.02 eV more in mid-gap, and has (+1/0) at 0.52 eV.", "By this method a hole also traps itself in the perfect crystal, by 0.34 eV, so no more than the rest of its depth binds it to the defect.", "The functionals r²SCAN and DD-RSH-CAM agree that this defect can turn positive (a donor level), but not on its charges: in r²SCAN it is stable at a charge of +1 and 0; in DD-RSH-CAM at +2, +1 and 0. A level counts here however deep it is, and needn't dope the crystal. The defect has no settled list of charges in HSE06. The one level that can be compared is (+1/0): r²SCAN and DD-RSH-CAM put it 20% and 34% of the way up their gaps, and differ by 14% of the gap. Levels that aren't settled in HSE06 are left out of this comparison, and the functionals may differ more on those. These results aren't independent: each hybrid starts from r²SCAN's structures and spins and tries no other charge, and r²SCAN takes HSE06's band edges.", "Across a series of dopants on In's site in this crystal, r²SCAN and HSE06 mostly agree on the trend of the levels that both give as values. Among 13 dopants, 40 pairs of those levels have the same charges and lie at least 5% of the gap apart in some functional, and both put 38 of these pairs in the same order. That leaves out any level that one of them doesn't settle, on which they may agree less. On whether a dopant can turn positive, negative, both or neither anywhere in the gap, they agree for 12 of the 14 whose stable charges both give. DD-RSH-CAM has too few of those levels to be compared."]}, "run_times": {"this_property": ["Our DFT code, r²SCAN single point (40 atoms, 3×3×3 k-mesh): 7 s on 4 vCPUs (AMD EPYC).", "Our DFT code, HSE06 single point with band energies (40 atoms, 3×3×3 k-mesh, bands at 4 k-points): 1.7 min on 32 vCPUs (AMD EPYC).", "Our DFT code, r²SCAN single point with band energies (40 atoms, 32 k-points, bands at 4 k-points): 18 s on 4 vCPUs (AMD EPYC).", "Our DFT code, r²SCAN DFPT Γ-point phonons, permittivity and Born charges with their ground state (40 atoms, 3×3×3 k-mesh, further k-points of its own for the field's response): 2.6 min on 16 vCPUs (AMD EPYC).", "pydefect, finite-size charge corrections, 66 runs: 2 to 7 s each on 4 vCPUs (AMD EPYC), summing to 2.7 min.", "Its runs, timed or not, include those on the perfect crystal, and any on an element, but not those behind its hull of competing phases."]}}